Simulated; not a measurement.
{"formula": "Pb2O(SO4)", "space_group": "C2/m", "property": "large polarons", "method": {"name": "r²SCAN, by Fröhlich's model and Feynman's solution of it, from the band masses, the Born charges and the vibrations at Γ", "program": "dft", "known_error": "In our tests on six simple semiconductors and halides, the electrons' coupling lay within 20% of the value that follows from measurements in five (listed by Devreese, arXiv:cond-mat/0004497) and was half of it in CuCl (whose measured phonon we took from memory), and holes, edges of d or f bands and compounds of Pb, Bi or Po weren't tested."}, "notes": ["Spin–orbit coupling is left out. Where an edge is made of the levels of Pb, other than s levels, it can change that carrier's mass severalfold, and the other values change with the mass.", "Masses are in electron masses, at the polar phonons' energy from each band edge, and α is the Fröhlich coupling. The model leaves out short-range forces, which can trap a carrier whatever its α.", "Here k is in the reciprocal vectors of the cell that is given.", "The remaining notes are on the crystal's structure and ground state.", "The gap in r²SCAN is typically 20 to 30% too narrow, by our tests.", "With spin–orbit coupling a gap in r²SCAN is usually too narrow, so it needn't be nearer the real one than the gap without."], "caution": "Some of these results are doubtful; see the notes after them.", "values": {"electron_frohlich_coupling": 3.63, "electron_polaron_binding_meV": 136, "electron_polaron_mass_m_e": 1.4, "hole_frohlich_coupling": null, "hole_polaron_binding_meV": null, "hole_polaron_mass_m_e": null, "mean_longitudinal_polar_phonon_meV": 35}, "structure": {"cell": {"a": 13.809, "b": 5.704, "c": 7.077, "beta": 115.48}, "sites": [["Pb", "4i", 0.0265, 0, 0.2723], ["Pb", "4i", 0.3538, 0, 0.8957], ["S", "4i", 0.3315, 0, 0.3418], ["O", "4g", 0, 0.2471, 0], ["O", "4i", 0.2146, 0, 0.2871], ["O", "4i", 0.3946, 0, 0.5722], ["O", "8j", 0.1429, 0.2882, 0.7504]], "relaxed_in": "r²SCAN", "starting_structure": "a measured one from the Crystallography Open Database"}, "ground_state": {"method": "r²SCAN", "program": "dft", "energy_above_hull_meV_per_atom": 0, "magnetic_order": "none"}, "notes_on_the_results": {"notes": ["ε∞ is 3.81 and ε₀ is 24.7, and 1/ε∞ − 1/ε₀, as a mean over directions, is 0.218. The longitudinal polar modes that screen most lie between 15 and 141 meV. One mean stands for them only roughly.", "Electrons, at the zone-boundary point k = (1, 0, −0.5): the conductivity mass is 0.60, and α uses ⟨√m⟩² = 0.62. Summed over the polar modes, α is 3.63, and with a mean phonon of 35 meV the length √(ħ/2mω) is 13.2 Å. The polaron is bound by 136 meV, and its mass is 1.4.", "Holes, at a point near k = (0, 0.56, 0): the conductivity mass is 1.9, and α uses ⟨√m⟩² = 2.2. Summed over the polar modes, α is 6.92, and with a mean phonon of 36 meV the length √(ħ/2mω) is 6.9 Å. The polaron is bound by 284 meV, and its mass is 71. With the band's anisotropy, the coupling is taken to add to the polaron's mass as α = 8.24 would in a round band. By direction and band, the masses run from about 1.2 to 9.9 or more, so one mass stands for them only roughly. The polaron's binding and mass are unsure, since so strongly coupled a carrier may well trap itself and hop, which a large polaron's model doesn't describe. None of these numbers for the holes counts as a value, since in r²SCAN another valley at a point near k = (0.98, 0.38, −0.5), or a flat stretch of the band, lies within 0.05 eV of their edge, and the model leaves that out."]}, "run_times": {"this_property": ["r²SCAN DFPT Γ-point phonons, permittivity and Born charges with their ground state (16 atoms, 48 k-points, further k-points of its own for the field's response): 25 s on 16 vCPUs (AMD EPYC).", "r²SCAN single point with band energies, 2 runs (16 atoms, 48 k-points): 11 s (bands at 105 k-points) and 11 s (bands at 197 k-points) on 16 vCPUs (AMD EPYC).", "r²SCAN single point with band energies, 2 runs (16 atoms, 48 k-points): 10 s (bands at 1 k-point) and 12 s (bands at 15 k-points) on 4 vCPUs (AMD EPYC).", "Together these used 14 vCPU-minutes."]}}